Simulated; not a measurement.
{"formula": "La2CuZn3Ge4", "space_group": "P-4m2", "property": "optical response and colour of a metal", "method": {"name": "r²SCAN", "program": "dft", "known_error": "In our tests on 21 metals, its reflectance near 633 nm missed the measured one by 4 percentage points in the median, but by 19 to 28 in copper, TiN and AuAl₂, and in an earlier test by 38 in VN."}, "notes": ["The spectrum is that of independent particles, without local fields or spin–orbit coupling. The free electrons' damping isn't calculated, but taken as 0.1 eV. The transitions between bands are smeared by 0.1 eV, and their lifetimes, which would smooth peaks and dips, are left out.", "A reflectance is a flat surface's at normal incidence, and the colour is that of its mirror reflection in daylight. They and ε are means over polarisations. The film is free-standing and has that mean ε, and the sunlight is AM1.5G. The sphere is far smaller than the wavelength, and a value for a range is a mean over photon energy.", "r²SCAN misplaces the f levels of La, so the transitions from or to them are unreliable.", "The lowest plasmon is taken as the first energy at which ε₁ rises through zero with an ε₂ under 2, or under 5 if that zero is sharp. The strongest peak of energy loss can lie far higher. Over 8 eV ε₁ often grazes zero, so the plasmon can be many eV wide, and another zero could have counted. Its energy hasn't been tested against measurement."], "values": {"unscreened_plasma_energy_of_free_electrons_eV": 4.75, "least_unscreened_plasma_energy_over_polarisations_eV": 1.59, "polarisation_of_plasmon_and_onset": "across c", "lowest_plasmon_eV": 14.29, "interband_onset_eV": null, "reflectance_percent": {"450 nm": 58, "550 nm": 56, "633 nm": 58, "650 nm": 59}, "permittivity_at_633_nm": {"ε1": -0.92, "ε2": 26}, "interband_ε2": {"0.5 eV": 27, "0.75 eV": 32, "1 eV": 28, "1.25 eV": 30, "1.5 eV": 29, "2 eV": 25, "3 eV": 16, "5 eV": 7.9}, "plasmonic_quality_−ε1/ε2_at_633_nm": 0.04, "colour_CIELAB": {"L*": 80, "a*": 1, "b*": -1, "C*": 2}, "sunlight_absorbed_by_an_opaque_piece_percent": 40, "daylight_through_a_10_nm_film_percent": 19, "width_of_hyperbolic_range_eV": 0.21, "absorption_of_a_small_sphere_in_water_um2_per_um3": {"400 to 700 nm": 12, "700 to 1350 nm": 4.3}, "mean_interband_ε2_from_800_to_2500_nm": 30}, "structure": {"cell": {"a": 4.368, "c": 10.142}, "sites": [["La", "2g", 0, 0.5, 0.246], ["Cu", "1a", 0, 0, 0], ["Zn", "1b", 0.5, 0.5, 0], ["Zn", "2g", 0, 0.5, 0.63], ["Ge", "1c", 0.5, 0.5, 0.5], ["Ge", "1d", 0, 0, 0.5], ["Ge", "2g", 0, 0.5, 0.8703]], "relaxed_in": "r²SCAN", "starting_structure": "a calculated one from the Alexandria database"}, "ground_state": {"method": "r²SCAN", "program": "dft", "energy_above_hull_meV_per_atom": 22, "magnetic_order": "none"}, "notes_on_the_results": {"notes": ["The free electrons' plasma energy is 4.75 eV (5.7 across c and 1.6 along c). The plasmon is given for light polarised across c, where the crystal conducts best. That polarisation's ε₁ first rises through zero at 2.19 eV, but with an ε₂ of 22 that is too damped to count as a plasmon. The lowest zero that is sharp, or has little loss, is the plasmon at 14.29 eV.", "Up to 8 eV, the mean ε₂ of the transitions between bands has a local peak of 32 at 0.7 eV. For light polarised across c, the ε₂ of the transitions between bands is already over 1 at 0.3 eV, the lowest energy that is looked at, so no onset is given. A clear window, in which it stays under 1 just above the plasmon, is looked for only where the plasmon lies under 5 eV.", "At 633 nm, depending on the polarisation, it reflects 57% across c and 61% along c, a contrast of 4 points.", "The absorption of a small sphere of it in water has no strong, clear peak between 0.5 and 5 eV, but rises to 65 μm² per μm³ by 5 eV. The sphere's plasmon needs ε₁ near −3.5 and a small ε₂.", "From 0.3 eV, the lowest energy that is looked at, to 0.51 eV the crystal is hyperbolic: ε₁ is negative for one polarisation and positive for another, and in both larger in size than ε₂. The loss matters least at 0.35 eV, where ε is −212 + 92i across c and 39 + 25i along c. Its upper end is set by the positive ε₁, and just beyond it ε is 34 + 34i along c."]}, "run_times": {"this_property": ["r²SCAN single point with independent-particle optics (10 atoms, 294 k-points, 147-point k-mesh for the optics, 149 bands, k·p interpolation between the k-points): 91 s on 4 vCPUs (AMD EPYC)."]}}